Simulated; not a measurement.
{"formula": "Y3AgO6", "space_group": "P-1", "property": "surface energy and band edges", "of": {"face": "(1 -1 0)", "termination": "O, with O at 0.19 Å and O at 0.54 Å beneath it as cut"}, "method": {"name": "r²SCAN on a slab, with HSE06 for the band edges that are marked so", "program": "dft", "known_error": "In our tests on ten faces, ionisation energies were on average 0.4 eV off in HSE06 and 0.8 in r²SCAN, and up to 1.1 and 1.7 too low (MgO), and seven faces' affinities 0.3 and 0.4 eV off on average, and up to 0.9 and 1.2; the surface energy is untested."}, "notes": ["The band edges are the crystal's own, and leave out the face's states in the gap.", "The cut breaks 13.2 Y–O (2.28 to 2.34 Å) bonds per nm², for the two new faces together.", "The slab is bare and stoichiometric. A learned potential (PET-OMat) chose its cut and starting positions, from which r²SCAN relaxed it, with its middle held. A reconstruction may have been missed.", "The remaining notes are on the crystal's structure and ground state.", "In our tests on oxides and fluorides of Cu or Ag that is beyond divalent, the gap in r²SCAN was typically 45 to 65% narrower than HSE06's, which may itself be too wide."], "structure": {"cell": {"a": 3.565, "b": 5.534, "c": 7.016, "alpha": 90.11, "beta": 102.85, "gamma": 91.29}, "sites": [["Ag", "1a", 0, 0, 0], ["Y", "1b", 0, 0, 0.5], ["Y", "2i", 0.3862, 0.4685, 0.2351], ["O", "2i", 0.1296, 0.8002, 0.7879], ["O", "2i", 0.1662, 0.3134, 0.8935], ["O", "2i", 0.4773, 0.7436, 0.4714]], "relaxed_in": "r²SCAN", "starting_structure": "a guess, made by putting other elements into another crystal's structure, and relaxing or resizing it with learned potentials", "slab": {"atoms": 60, "thickness_A": 17.8, "surface_cell": {"a": 6.52, "b": 7.02, "gamma": 97.1}}}, "values": {"surface_energy_J_per_m2": 0.92, "ionisation_energy_eV": 6.46, "electron_affinity_eV": 5.02, "ionisation_energy_hse06_eV": 7.15, "electron_affinity_hse06_eV": 4.69, "gap_at_face_eV": 1.23, "filled_surface_states_above_valence_top_eV": 0.2, "tensile_surface_stress_averaged_over_directions_N_per_m": 1.4, "outer_atoms_move_out_from_slab_middle_A": {"O": -0.01}}, "ground_state": {"method": "r²SCAN", "program": "dft", "energy_above_hull_meV_per_atom": 0, "magnetic_order": "none"}, "run_times": {"this_property": ["The learned potential PET-OMat, first guess at the structure, which DFT may not use (10 atoms): 10 s on 4 vCPUs (AMD EPYC).", "The learned potential PET-OMat, screening and relaxations of candidate slabs, 3 runs (at most 128 atoms): from 50 s (1 face) to 7.0 min (15 faces) on 16 vCPUs (AMD EPYC), summing to 8.9 min.", "r²SCAN relaxation in a fixed cell, 6 runs (cell with vacuum): from 15 s (60 atoms, 6 k-points, 5 steps) to 58 s (60 atoms, 9 k-points, 7 steps) on 16 vCPUs, summing to 4.2 min.", "r²SCAN single point, 11 runs: from 4 s (20 atoms, 4×4×4 k-mesh) to 2.6 min (100 atoms, 16 k-points, cell with vacuum) on 16 vCPUs, summing to 7.2 min.", "r²SCAN single point, 2 runs: 13 s (10 atoms, 108 k-points) and 37 s (40 atoms, 4 k-points, cell with vacuum) on 4 vCPUs (Intel Xeon).", "r²SCAN single point with band energies, 3 runs (bands at 20 k-points, cell with vacuum): from 75 s (60 atoms, 12 k-points) to 3.1 min (100 atoms, 16 k-points) on 16 vCPUs (Intel Xeon), summing to 6.0 min.", "r²SCAN single point with band energies, 2 runs (10 atoms, bands at 1 k-point): 8 s (48 k-points) and 12 s (108 k-points) on 4 vCPUs (Intel Xeon).", "HSE06 single point with band energies (10 atoms, 108 k-points, bands at 5 k-points): 26 s on 16 vCPUs (Intel Xeon).", "HSE06 single point, 3 runs (cell with vacuum): from 41 s (40 atoms, 9 k-points) to 4.3 min (60 atoms, 6 k-points) on 16 vCPUs, summing to 6.2 min.", "Together these used 8.8 vCPU-hours.", "These runs were for 3 cuts of its faces together."]}}